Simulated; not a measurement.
{"formula": "BaNiCrS3", "space_group": "Cmcm", "property": "plasma frequency and Fermi velocity", "method": {"name": "r²SCAN", "program": "The DFT code and BoltzTraP2 26.3.1", "known_error": "In our tests on 28 metals, its plasma frequencies missed the measured ones by 13% in the median and were mostly too high, most of all in the magnets Fe and FeSn, at 1.7 and 2.6 times the measured."}, "notes": ["BoltzTraP2 interpolated the bands from 396 irreducible k-points. The sums over the Fermi surface are at 300 K, without spin–orbit coupling. The plasma frequency is Drude's, unscreened. All electrons are taken to have one mean free path λ, which isn't calculated. Correlations that make electrons heavier are left out.", "These are the figures of the magnetic order that is given, and can change much with that order.", "The remaining notes are on the crystal's structure and ground state.", "Without a U, r²SCAN can turn an insulating sulfide or selenide with moments into a metal, as r²SCAN did GaV₄S₈ in our tests, though most such metals had no gap in HSE06 either.", "r²SCAN can give a metal moments that are too large, or that the real one lacks, and can choose the wrong order."], "structure": {"cell": {"a": 3.816, "b": 13.242, "c": 9.472}, "sites": [["Ba", "4c", 0, 0.2527, 0.25], ["Ni", "4c", 0, 0.5269, 0.25], ["Cr", "4a", 0, 0, 0], ["S", "4c", 0, 0.938, 0.25], ["S", "8f", 0, 0.3814, 0.5525]], "relaxed_in": "r²SCAN", "starting_structure": "a calculated one from the Alexandria database"}, "values": {"plasma_frequency_eV": 1.38, "rms_fermi_velocity_1e5_m_per_s": 1.94, "resistivity_times_mean_free_path_1e-16_ohm_m2": 54.9, "lowest_plasma_frequency_eV": 0.66, "highest_plasma_frequency_eV": 1.88, "resistivity_times_mean_free_path_along_best_axis_1e-16_ohm_m2": 33.2, "resistivity_times_mean_free_path_along_worst_axis_1e-16_ohm_m2": 167, "spin_polarisation_of_current_percent": 100}, "ground_state": {"method": "r²SCAN", "program": "dft", "energy_above_hull_meV_per_atom": 73, "magnetic_order": "ferrimagnetic"}, "notes_on_the_results": {"notes": ["The plasma frequency is 1.88 eV along a, 1.32 along c and 0.66 along b, with a root mean square of 1.38.", "The resistivity times λ is 33.2 × 10⁻¹⁶ Ω m² along a, 54.0 along c and 167 along b, with a harmonic mean of 54.9.", "The mean plasma frequency is 1.38 eV for the majority spin and 0.00 eV for the minority spin, which add in squares. In these sums the two spins have 0.39 and 0.00 states per eV and atom. With one relaxation time, the current's spin polarisation is 100%, in favour of the majority spin."]}, "run_times": {"this_property": ["r²SCAN single point with band energies, 5 runs (12 atoms, 432 k-points, spin-polarised): from 28 s (bands at 66 k-points) to 42 s (bands at 396 k-points) on 16 vCPUs (AMD EPYC), summing to 3.0 min.", "BoltzTraP2, band interpolation and Boltzmann transport, 3 runs (12 atoms, 9 bands): from 2 s (66 irreducible k-points) to 3 s (396 irreducible k-points) on 4 vCPUs (Intel Xeon), summing to 7 s.", "Together these used 49 vCPU-minutes."]}}